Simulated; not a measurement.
{"formula": "Sr2Zn3(PO4)2(TeO3)2", "space_group": "P2_1/c", "property": "band gap", "method": {"name": "HSE06, without phonons or spin–orbit coupling, but for the values that name the coupling", "program": "dft"}, "notes": ["HSE06's band edges were sought on its k-mesh, at points where the ground state's bands lie at or near their edges, and where its own levels pointed to a narrower gap. So a place that symmetry doesn't fix is usually taken from those bands, and is only rough.", "The change that spin–orbit coupling makes to the gap is from HSE06 made self-consistent with it.", "Coordinates of k are in the reciprocal axes of the conventional cell."], "structure": {"cell": {"a": 5.232, "b": 7.83, "c": 15.321, "beta": 90.85}, "sites": [["Sr", "4e", 0.4998, 0.0487, 0.7984], ["Zn", "2a", 0, 0, 0], ["Zn", "4e", 0.0111, 0.1128, 0.3827], ["P", "4e", 0.0476, 0.2389, 0.1932], ["Te", "4e", 0.4901, 0.2284, 0.5087], ["O", "4e", 0.1147, 0.1097, 0.1216], ["O", "4e", 0.1596, 0.0842, 0.67], ["O", "4e", 0.2035, 0.1844, 0.2767], ["O", "4e", 0.2381, 0.7426, 0.2888], ["O", "4e", 0.2482, 0.7357, 0.5735], ["O", "4e", 0.2921, 0.0486, 0.4595], ["O", "4e", 0.2937, 0.1031, 0.9467]], "relaxed_in": "r²SCAN", "starting_structure": "a measured one from the Crystallography Open Database"}, "values": {"band_gap_eV": 5.37, "gap_type": "indirect", "valence_top_at": "near k = (0.11, 0.33, 0.36)", "conduction_bottom_at": "zone-boundary point k = (0.5, 0, 0)", "least_direct_gap_eV": 5.54, "least_direct_gap_at": "zone-boundary point k = (0.5, 0, 0)", "band_gap_with_spin_orbit_eV": 5.34, "least_direct_gap_with_spin_orbit_eV": 5.51}, "ground_state": {"method": "r²SCAN", "program": "dft", "energy_above_hull_meV_per_atom": 0, "band_gap_eV": 4.42, "band_gap_with_spin_orbit_eV": 4.39, "magnetic_order": "none"}, "notes_on_the_results": {"on_the_method": {"known_error": "In our tests on crystals other than halides to which it gave 4 to 6 eV, HSE06 missed 14 measured band gaps by 0.4 eV on average, nearly always too narrow, and 28 edges of absorption by as much, either way."}}, "run_times": {"this_property": ["HSE06 single point with band energies, 2 runs (46 atoms, 8 k-points): 65 s (bands at 2 k-points) and 68 s (bands at 5 k-points) on 16 vCPUs (AMD EPYC).", "HSE06+SOC single point with band energies (46 atoms, 8 k-points, bands at 2 k-points): 11 min on 32 vCPUs (Intel Xeon).", "Together these used 6.3 vCPU-hours."]}}